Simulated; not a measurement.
{"formula": "ZnS2", "space_group": "Pa-3", "property": "relaxed structure and ground state", "method": {"name": "LDA", "program": "dft", "in_general": "The crystal is relaxed with density functional theory in a plane-wave PAW code, using LDA, the local density approximation, with spin. DFT starts from a learned potential's guess (PET-MAD or PET-OMat) where that lies near the starting structure, and from the starting structure too where the guess goes far. A few collinear magnetic orders are tried wherever a moment survives, and the relaxation keeps the starting symmetry unless such an order lowers it. All this is at 0 K, for perfectly ordered crystals, without zero-point energy, spin–orbit coupling, a Hubbard U or long-range dispersion forces.", "caveats": ["Its PAW files were made for PBE, and in tests two programs' LDA formation energies typically differed by 0.01 eV per atom, and by 0.02 in oxides."]}, "values": {"volume_Å3_per_atom": 16.49, "density_g_per_cm3": 4.35, "formation_energy_eV_per_atom": -0.47, "band_gap_eV": 1.24, "least_direct_gap_eV": 1.33, "magnetic_order": "none"}, "structure": {"cell": {"a": 5.828}, "sites": [["Zn", "4a", 0, 0, 0], ["S", "8c", 0.3976, 0.3976, 0.3976]], "relaxed_in": "LDA", "starting_structure": "a calculated one from the Materials Project", "before_relaxation": {"space_group": "Pa-3", "cell": {"a": 5.945}, "sites": [["Zn", "4a", 0, 0, 0], ["S", "8c", 0.3998, 0.3998, 0.3998]]}}, "notes_on_the_results": {"notes": ["Relaxed ZnS₂: space group Pa-3, 12 atoms in the primitive cell, 16.49 Å³ per atom, 4.35 g/cm³", "Neighbours: Zn has 6 S at 2.47 Å [ZnS₆ octahedron, angles 87 to 93°]. S has 1 S at 2.07 Å and 3 Zn at 2.47 Å.", "Formation energy: −0.470 eV per atom, from hcp Zn (space group P6_3/mmc) and orthorhombic S₈ (space group Fddd).", "Magnetism: no moments survive from a start with parallel spins.", "Band gap (LDA): 1.24 eV, indirect, from Γ to a point near k = (0.24, 0.24, 0.24). The least direct gap is 1.33 eV, at Γ. Here k is in the reciprocal axes of the conventional cell."]}, "run_times": {"this_calculation": ["LDA single point, 2 runs (12 atoms): 4 s (54 k-points, spin-polarised) and 5 s (250 k-points) on 4 vCPUs (AMD EPYC).", "LDA relaxation (12 atoms, 54 k-points, 5 steps): 4 s on 4 vCPUs (AMD EPYC).", "LDA single point with band energies, 3 runs (12 atoms, 54 k-points): from 3 s (bands at 7 k-points) to 5 s (bands at 32 k-points) on 4 vCPUs (AMD EPYC), summing to 12 s.", "Together these used 1.7 vCPU-minutes."]}}